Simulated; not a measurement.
{"formula": "HgCdTe2", "space_group": "P-4m2", "property": "piezoelectric response", "method": {"name": "r²SCAN+rVV10, from the Berry phases and stresses of strained cells, the Born charges and the vibrations at Γ, at 0 K, with the response to a field in r²SCAN", "program": "dft", "known_error": "In our tests of r²SCAN on three crystals like wurtzite, d₃₃ was 2 to 20% from the measured one, and a soft crystal's coefficients, or those whose electrons' and atoms' parts largely cancel, can be much further off."}, "notes": ["The coefficients are the independent ones of one domain, in Voigt's notation, with x along a and y in the plane of a and b. e is for a held strain, and d for a free crystal.", "The remaining notes are on the crystal's structure and ground state.", "The ground state's two gaps alone don't show whether spin–orbit coupling has inverted the bands.", "With spin–orbit coupling a gap in r²SCAN+rVV10 is usually too narrow, unless the bands are inverted, so it needn't be nearer the real one than the gap without."], "caution": "Some of these results are doubtful; see the notes after them.", "values": {"largest_longitudinal_e_C_per_m2": 0.1, "largest_longitudinal_d_pC_per_N": 2.5, "largest_shear_d_pC_per_N": 4.3, "size_of_hydrostatic_d_pC_per_N": 0.0, "largest_longitudinal_g_mV_m_per_N": 16.6, "largest_thickness_coupling_k2_percent": 0.1, "largest_shear_thickness_coupling_k2_percent": 0.2, "largest_clamped_film_e31f_C_per_m2": 0.09, "largest_harvesting_figure_GPa": 0.1, "e_C_per_m2": {"e15": -0.08, "e31": -0.08}, "d_pC_per_N": {"d15": -4.3, "d31": -2.1}, "elastic_constants_GPa": {"C11": 65.3, "C12": 26.2, "C13": 37.9, "C33": 53.0, "C44": 19.3, "C66": 7.7}}, "structure": {"cell": {"a": 4.615, "c": 6.511}, "sites": [["Hg", "1a", 0, 0, 0], ["Cd", "1c", 0.5, 0.5, 0.5], ["Te", "2g", 0, 0.5, 0.2511]], "relaxed_in": "r²SCAN+rVV10", "starting_structure": "an ordered model of a disordered alloy, made by putting other elements into a structure from the Materials Project or the Crystallography Open Database and relaxing it with the learned potential PET-OMat"}, "ground_state": {"method": "r²SCAN+rVV10", "program": "dft", "energy_above_hull_meV_per_atom": 5, "magnetic_order": "none"}, "notes_on_the_results": {"notes": ["The longitudinal e is largest in size along (x, y, z) = (0.82, 0.00, 0.58), at −0.10 C/m². Of that, +0.91 comes from the electrons with the atoms held, and −1.01 from the atoms' shifts, to which the vibration at 118 cm⁻¹ (66% Te and 26% Hg, by kinetic energy) gives −0.52.", "A plate's most nearly longitudinal thickness vibration has a coupling k² of up to 0.1%, with the plate's normal along (x, y, z) = (0.81, 0.00, 0.59). Along it, the static permittivity with the cell held is 16.8, and the stiffness against stretching is 69 GPa. A shear thickness vibration's k² is up to 0.2%, with the normal along (x, y, z) = (0.49, 0.49, 0.72). Its motion is along (x, y, z) = (0.71, −0.71, 0.00), with an e of 0.08 C/m² in size and a stiffness at zero field of 19.4 GPa. The static permittivity along that normal is 16.4.", "In a film that its substrate holds in the plane, the transverse coefficient e₃₁,f, which is the charge on its faces for a stretch in the plane, is up to 0.09 C/m² in size, with the film's normal along (x, y, z) = (0.82, 0.00, 0.58). With that normal, e₃₁,f is +0.09 C/m² for any stretch in the plane. Of the +0.09, −0.85 comes from the electrons with the atoms held, and +0.94 from the atoms' shifts, to which the vibration at 118 cm⁻¹ (66% Te and 26% Hg, by kinetic energy) gives +0.66. The harvesting figure e₃₁,f²/ε is up to 0.1 GPa, with the normal along (x, y, z) = (0.81, 0.00, 0.58), where the film's relative permittivity is 16.9.", "In size, the largest longitudinal d is 2.5 pC/N, along (x, y, z) = (0.82, 0.00, 0.58). The largest voltage coefficient g of a plate with electrodes on its faces, which is d over the free crystal's permittivity, both along its normal, is 16.6 mV m/N, along (x, y, z) = (0.80, 0.00, 0.59). The largest shear coefficient of any cut is 4.3 pC/N in size, with the field along a, and the shear in a plane that contains the field. The crystal isn't polar, so an equal pressure on all sides gives no polarisation.", "The electrons' and the atoms' parts largely cancel, so e and the figures that follow from it are rough.", "The lowest vibration at Γ, at 20 cm⁻¹, is too near zero to tell whether the crystal would distort.", "Spin–orbit coupling more than halves the gap in r²SCAN+rVV10, so these values, which leave it out, may be far off.", "The remaining notes are on the crystal's structure and ground state.", "In r²SCAN+rVV10, a gap as narrow as this crystal's is often half the real one, or less."]}, "run_times": {"this_property": ["r²SCAN+rVV10 finite-difference Γ-point phonons with their ground state (4 atoms, 256 k-points): 20 s on 16 vCPUs (AMD EPYC).", "r²SCAN DFPT permittivity and Born charges with their ground state (4 atoms, 256 k-points, 1,372-point k-mesh for the density and further k-points of its own for the field's response): 79 s on 4 vCPUs (AMD EPYC).", "r²SCAN+rVV10 single point with Berry-phase polarisation, 5 runs (4 atoms, 700 k-points): 42 to 80 s each on 4 vCPUs (AMD EPYC), summing to 5.2 min.", "Together these used 31 vCPU-minutes."]}}